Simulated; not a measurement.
{"formula": "Cs2AgP2O7", "space_group": "Cc", "property": "relaxed structure and formation energy", "method": {"name": "r²SCAN", "program": "dft", "known_error": "On oxides and halides in our tests, it missed measured formation enthalpies by 0.07 eV per atom and volumes by 1% on average. Its competing phases and elements may have used any of our builds. Put on one zero, their energies agreed within 0.13 meV per atom in nine of ten, but about one magnetic run in fifty ended in another state."}, "notes": ["A learned potential took the relaxation's first steps, and DFT finished it. No distortion of lower symmetry was looked for, except any that an order of spins or orbitals brings, so the crystal may be unstable against one.", "The hull is built from a list of measured and predicted phases of these elements, in the same method. Most of those were relaxed by a learned potential and then loosely by DFT, which in a few left the potential's cell as it was.", "In our tests the cohesive energies of 22 transition metals missed by 0.4 eV per atom on average, and a compound carries its elements' errors in proportion.", "A label such as Cs1 counts that element's sites, in the structure's order.", "The formation energy is relative to bcc Cs, fcc Ag, black P (measured enthalpies usually start from red P or else from white P, which lies higher) and O₂ molecules.", "Our list of phases has no other structure of this formula, so none was compared.", "Its gap is called direct or indirect in the zone of the magnetic cell, which is twice as large as the crystal's primitive cell and folds its bands.", "r²SCAN can choose the wrong magnetic order, or give one to a crystal that really has none."], "caution": "Some of these results are doubtful; see the notes after them.", "structure": {"cell": {"a": 7.214, "b": 13.367, "c": 10.37, "beta": 109.05}, "sites": [["Cs", "4a", 0, 0.0401, 0], ["Cs", "4a", 0.1295, 0.2859, 0.6949], ["Ag", "4a", 0.0335, 0.3889, 0.1544], ["P", "4a", 0.2522, 0.208, 0.3788], ["P", "4a", 0.3897, 0.0014, 0.3518], ["O", "4a", 0.0632, 0.186, 0.4035], ["O", "4a", 0.0834, 0.4961, 0.3202], ["O", "4a", 0.2376, 0.0712, 0.7701], ["O", "4a", 0.2539, 0.2953, 0.2843], ["O", "4a", 0.3076, 0.113, 0.3], ["O", "4a", 0.4215, 0.005, 0.005], ["O", "4a", 0.4317, 0.2253, 0.5078]], "relaxed_in": "r²SCAN", "before_relaxation": {"source": "a guess, made by putting other elements into another crystal's structure, and relaxing or resizing it with learned potentials", "space_group": "Cc", "cell": {"a": 7.369, "b": 13.299, "c": 10.325, "beta": 109.19}, "sites": [["Cs", "4a", 0, 0.0381, 0], ["Cs", "4a", 0.1379, 0.2863, 0.7074], ["Ag", "4a", 0.0335, 0.389, 0.1609], ["P", "4a", 0.2532, 0.2086, 0.3879], ["P", "4a", 0.388, 0.002, 0.3579], ["O", "4a", 0.0706, 0.1854, 0.4155], ["O", "4a", 0.08, 0.497, 0.3296], ["O", "4a", 0.2395, 0.0706, 0.7741], ["O", "4a", 0.2517, 0.2986, 0.2956], ["O", "4a", 0.3059, 0.1143, 0.306], ["O", "4a", 0.4158, 0.0052, 0.0115], ["O", "4a", 0.4325, 0.2265, 0.5154]]}}, "values": {"formation_energy_eV_per_atom": -2.079, "energy_above_hull_meV_per_atom": 0, "cohesive_energy_eV_per_atom": 4.65, "band_gap_eV": 0.79, "gap_is_direct": true, "least_direct_gap_eV": 0.79, "density_g_per_cm3": 3.85, "volume_Å3_per_atom": 19.69, "magnetic_order": "antiferromagnetic", "kind_of_order_is_decided_in_this_method": true, "net_moment_μB_per_formula_unit": 0.0, "dimensions_of_bonding": 3, "is_polar": true, "nearest_neighbours_Å": {"P–O": 1.5, "Ag–O": 2.11, "Cs–O": 3.01}, "neighbours": {"Cs1": "8 O at 3.01 to 3.39 Å [1 more O at 4.05 Å]", "Cs2": "8 O at 3.01 to 3.47 Å [1 more O at 3.95 Å]", "Ag": "5 O (4 at 2.11 to 2.18 and 1 at 2.82 Å)", "P1 and P2": "4 O at 1.50 to 1.63 Å", "O1": "1 P at 1.50 Å and 3 Cs (2 at 3.19 and 1 at 3.26 Å)", "O2, O4 and O7": "1 P at 1.53 to 1.55 Å, 1 Ag at 2.11 to 2.18 Å (P–O–Ag 106 to 134°) and 2 Cs at 3.01 to 3.46 Å", "O3": "1 P at 1.50 Å, 1 Ag at 2.82 Å and 3 Cs (1 at 3.01, 1 at 3.14 and 1 at 3.39 Å)", "O5": "2 P at 1.63 Å (132° apart) and 2 Cs at 3.17 and 3.32 Å", "O6": "1 P at 1.53 Å, 1 Ag at 2.15 Å (P–O–Ag 127°) and 2 Cs at 3.06 and 3.47 Å"}, "shortest_distances_of_other_pairs_Å": {"Ag–P": 2.98, "Cs–P": 3.66, "Cs–Ag": 3.86}, "lowest_mixture_of_other_formulas": [{"formula": "CsPO3", "space_group": "P2_1/c", "share_of_atoms": 0.486, "formation_energy_eV_per_atom": -2.452, "structure_is_from": "the Materials Project"}, {"formula": "Cs5P3O10", "space_group": "C2/c", "share_of_atoms": 0.25, "formation_energy_eV_per_atom": -2.429, "structure_is_by_analogy": true}, {"formula": "Ag3PO4", "space_group": "C2/c", "share_of_atoms": 0.222, "formation_energy_eV_per_atom": -1.234, "structure_is_by_analogy": true}, {"formula": "O2", "space_group": "C2/m", "share_of_atoms": 0.042, "formation_energy_eV_per_atom": -0.028, "structure_is_from": "the Materials Project"}], "energy_above_that_mixture_meV_per_atom": -5}, "notes_on_the_results": {"notes": ["Through its 5 O, Ag shares an edge with 1 P, and corners with 3 P. Through its 4 O, P1 shares corners with 2 Ag and 1 P (P–O–P 132°). Through its 4 O, P2 shares an edge with 1 Ag, and corners with 1 Ag and 1 P (P–O–P 132°). That count leaves out Cs.", "The Ag₃PO₄ in the mixture lies 12 meV per atom below a measured form, which is in space group P-43n (COD 1007043).", "The relaxed crystal is itself among the listed phases, one built by analogy with a form of Cs₂CuP₂O₇.", "Without a U, the gap in r²SCAN of a compound with moments on an open d shell can be several times too narrow."]}, "run_times": {"relaxation_and_ground_state": ["The learned potential PET-MAD, first guess at the structure, which DFT may not use (24 atoms): 12 s on 4 vCPUs (Intel Xeon).", "r²SCAN single point, 16 runs (spin-polarised): from 9 s (24 atoms, 48 k-points, light settings) to 77 s (48 atoms, 24 k-points, light settings) on 16 vCPUs, summing to 7.3 min.", "r²SCAN single point (24 atoms, 45 k-points, light settings): 27 s on 4 vCPUs (Intel Xeon).", "r²SCAN relaxation, 2 runs (spin-polarised): 51 s (24 atoms, 45 k-points, 9 steps) and 68 s (48 atoms, 24 k-points, 7 steps) on 16 vCPUs (AMD EPYC).", "r²SCAN single point with band energies, 3 runs (48 atoms, 40 k-points, spin-polarised): from 84 s (bands at 17 k-points) to 6.6 min (bands at 79 k-points) on 16 vCPUs, summing to 9.7 min.", "Together these used 5.1 vCPU-hours."]}}